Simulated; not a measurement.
{"formula": "C8H12CuN18O6", "space_group": "P-1", "property": "magnetic ground state among collinear orders", "method": {"name": "r²SCAN+rVV10", "program": "dft", "known_error": "On insulators without a U in our tests, it told rightly whether a magnet has a net moment or is an antiferromagnet in 124 of 135, missed measured ordered moments by 0.4 μB on average, and gave an order to 9 of 22 that really have none. Its competing phases and elements may have used any of our builds. Put on one zero, their energies agreed within 0.13 meV per atom in nine of ten, but about one magnetic run in fifty ended in another state."}, "notes": ["The moments are spins alone, and a site's is that within a sphere whose radius is about 0.4 of its atom's shortest bond.", "A label such as N1 counts that element's sites, in the structure's order.", "Without a U, the gap in r²SCAN+rVV10 of a compound with moments on an open d shell can be several times too narrow."], "caution": "Some of these results are doubtful; see the notes after them.", "values": {"magnetic_order": "ferromagnetic", "kind_of_order_is_decided_in_this_method": false, "net_moment_μB_per_formula_unit": 1.0, "magnetisation_T": 0.027, "site_moments_μB": {"Cu": 0.68, "N1": 0.05, "N6": 0.05}}, "structure": {"cell": {"a": 7.441, "b": 7.774, "c": 8.589, "alpha": 65.84, "beta": 74.56, "gamma": 73.47}, "sites": [["Cu", "1a", 0, 0, 0], ["C", "2i", 0.0093, 0.4126, 0.7984], ["C", "2i", 0.1709, 0.4138, 0.867], ["C", "2i", 0.3597, 0.3361, 0.7706], ["C", "2i", 0.3953, 0.1271, 0.8052], ["O", "2i", 0.011, 0.8865, 0.7736], ["O", "2i", 0.173, 0.8196, 0.5484], ["O", "2i", 0.1903, 0.0793, 0.5762], ["N", "2i", 0.0651, 0.7386, 0.163], ["N", "2i", 0.0815, 0.4438, 0.3224], ["N", "2i", 0.1254, 0.9308, 0.6331], ["N", "2i", 0.1987, 0.6849, 0.2622], ["N", "2i", 0.2098, 0.5064, 0.3588], ["N", "2i", 0.2884, 0.9977, 0.9067], ["N", "2i", 0.388, 0.8252, 0.8961], ["N", "2i", 0.4449, 0.9676, 0.263], ["N", "2i", 0.4522, 0.154, 0.2056], ["H", "2i", 0.06, 0.3059, 0.3874], ["H", "2i", 0.156, 0.3263, 1.0049], ["H", "2i", 0.1695, 0.5607, 0.8506], ["H", "2i", 0.332, 0.9146, 0.3557], ["H", "2i", 0.3691, 0.414, 0.6307], ["H", "2i", 0.4753, 0.3619, 0.8087]], "relaxed_in": "r²SCAN+rVV10", "starting_structure": "a measured one from the Crystallography Open Database"}, "ground_state": {"method": "r²SCAN+rVV10", "program": "dft", "energy_above_hull_meV_per_atom": 432}, "notes_on_the_results": {"notes": ["The magnetic order is undecided, since the lowest states are too close to rank with confidence. One of them has opposed spins and no net moment, and the values are for another. The spins lie 7.4 Å or more apart and hardly couple, so they would be paramagnetic at all but the lowest temperatures.", "This is the lowest state found from nine collinear starts. With the full k-points, and relaxed only where that promised a gain, the best other state, in which the share of Cu–Cu pairs that are opposed is all at 7.44 Å, all at 7.77 Å and all at 8.59 Å, lies within 0.1 meV per Cu of it."]}}